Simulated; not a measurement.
{"material": "amorphous SiO₂/largely crystalline HfO₂ with an oxide layer of 75% Y and 25% Gd", "family": "dipole layers between amorphous silica and largely crystalline hafnia", "design": {"dopant": "Y", "codopant": "Gd", "share": 25}, "added_cations_1e14_per_cm2": {"Gd": 1.81, "Y": 5.44}, "method": "Learned potentials made this structure. NEP89 quenched the two films, and PET-MAD relaxed them, and then, with every mass set to 25 u, melted the middle of the stack at 5000 K, held it at 3200 K for 4.5 ps, cooled it to 1400 K in 9 ps and then to 100 K, and relaxed it. r²SCAN in VASP at 420 eV (PAW, Γ point, dipole correction) then relaxed it for up to 12 steps, towards 0.12 eV/Å. Atoms tagged 0 stayed where the potentials put them, and those tagged 2 moved as one body. A threshold shift is the vacuum step of a blank, which is the same stack with a layer of HfO₂, less this stack's. The learned potential is poor for open 4f shells, so it melted Y in place of Gd, and only the DFT relaxation tells the two apart. There Gd is trivalent, with its 4f electrons held in the core, so their levels are left out of the gap. Our DFT code has no PAW file of Eu, Gd or Yb with 4f in the core, so VASP calculated these cells. The undoped ones are our DFT code's.", "check_against_measurements": "This method missed its check: for six elements, differences between mean shifts were 0.32 V off, where 0.25 was allowed and predicting no change gives 0.44. That supports a large change's direction, and not its size. The other quantities are unchecked. Measured with Gd alone, in other stacks: about −0.35 V from a cap of unknown dose, though +0.11 V without the gate's silicon overlayer (Caraveo-Frescas et al., Applied Physics Letters, 2012). Measured with Y alone, in other stacks: −0.14 V for 0.1 nm of its oxide, and −0.22 V for 0.7 nm (Zheng et al., IEEE Transactions on Electron Devices, 2022).", "limits": "There is no silicon channel, gate metal or fixed charge, and the layer was put at the interface by hand. The potentials have no explicit long-range electrostatics. PET-MAD's energies favour large dipoles more than r²SCAN's do, so it probably exaggerates differences between layers. The slab's free faces can set its gap. The melt's height is fixed by an assumed volume for each oxide, which the added thickness mostly repeats.", "note": "This is one small glass. Its step scatters from glass to glass by 0.6 to 1.2 V, depending on the layer, so only the mean of many is a prediction. A state's shares are of its weight inside VASP's PAW spheres, and another division would give other shares.", "zero_of_the_shifts": "The blank only adds HfO₂ to HfO₂, which should shift nothing, yet its vacuum step lies 0.26 ± 0.05 V from that of the stack with no layer, for an unknown cause. So the zero of these shifts is unsure by about that much, and those from the blank were mostly more negative than the measured ones.", "threshold_shift_of_all_cells_V": {"mean": -0.417, "standard_error": 0.066, "cells": 128, "mean_from_the_stack_with_no_layer": -0.152}, "r2SCAN": {"vacuum_step_hafnia_less_silica_eV": -1.339, "slab_gap_eV": 3.891, "highest_filled_state_shares": {"O": 0.88, "Si": 0.0, "Hf": 0.03, "Y": 0.07, "Gd": 0.02}, "lowest_empty_state_shares": {"O": 0.15, "Si": 0.0, "Hf": 0.85, "Y": 0.0, "Gd": 0.0}, "threshold_shift_V": -0.162, "largest_force_left_eV_per_angstrom": 0.128, "dopants": {"Gd": {"effective_coordination_number": 4.79, "oxygen_bond_angstrom": 2.338, "share_of_its_oxygens_on_Si": 0.33, "share_of_its_oxygens_on_Hf": 0.56}, "Y": {"effective_coordination_number": 4.85, "oxygen_bond_angstrom": 2.237, "share_of_its_oxygens_on_Si": 0.4, "share_of_its_oxygens_on_Hf": 0.52}}, "Si_O_Si_bridges": 43, "oxygens_on_one_Si": 10, "O_O_bonds": 0}, "structure_from_the_learned_potentials": {"cell_angstrom": [10.5, 10.5, 29.0], "elements": "O Si O O O O Si O O O Si O O O Si O O Si O Si O Si O O O Si O Si Si O Si Si O O O O Si O O O O O Si O O O O O Si Si Si Si O O O O O O O O Si O O Si Si Si O O Si O Si O O Hf O Hf Hf Hf Hf O Hf O Hf Hf O O Hf O Hf O Hf O Hf O O Hf O O O Hf O Hf O O O O O O O O O O Hf O O O O O O O O O O O Hf Hf Hf O Hf O O Hf O O O O Hf O Hf O Hf O O O O O O Y O O O Y Y Y O Y O Gd O Y O Gd O O", "tags": "01010000100110100100010101110100001000111101111011010101101111101001001111221122122112121211222211111221222112212122211112221221111212111222212111111111111111111111", "positions_angstrom": [[2.121, 7.28, 5.089], [6.882, 9.349, 9.59], [10.264, 1.556, 7.824], [3.052, 7.993, 14.681], [2.691, 8.242, 7.578], [8.355, 8.876, 6.644], [4.831, 10.38, 5.973], [0.05, 10.174, 5.863], [5.459, 1.759, 11.977], [6.27, 8.581, 8.212], [0.687, 0.964, 6.6], [2.084, 9.734, 10.683], [1.397, 1.996, 9.736], [10.127, 7.461, 5.46], [2.554, 8.167, 10.591], [0.096, 8.623, 7.876], [5.405, 4.219, 6.239], [4.735, 6.173, 9.893], [1.073, 3.748, 7.429], [0.381, 2.865, 8.583], [3.674, 9.359, 5.394], [9.191, 3.243, 11.024], [3.021, 3.514, 5.566], [7.749, 0.57, 12.155], [0.8, 4.905, 5.105], [4.273, 7.093, 14.187], [5.075, 7.774, 12.937], [4.118, 1.614, 13.008], [0.868, 6.426, 5.673], [3.664, 5.274, 10.8], [1.425, 3.586, 5.854], [3.498, 0.993, 8.195], [4.831, 1.484, 5.499], [4.603, 10.494, 7.565], [8.378, 8.849, 9.871], [6.742, 6.724, 6.482], [9.913, 8.779, 6.414], [4.023, 2.496, 7.797], [3.671, 0.868, 9.763], [10.212, 6.59, 13.502], [9.932, 1.954, 11.697], [9.404, 4.534, 11.992], [6.857, 8.356, 6.726], [3.881, 7.608, 9.811], [2.424, 7.36, 11.979], [9.838, 3.613, 9.556], [6.031, 6.385, 10.835], [1.055, 6.288, 7.292], [2.833, 5.76, 12.142], [6.247, 7.683, 11.837], [1.317, 7.613, 8.181], [9.393, 0.702, 12.6], [0.813, 2.128, 5.451], [10.134, 9.825, 12.352], [2.126, 0.716, 7.343], [2.736, 1.389, 12.111], [3.817, 2.806, 14.056], [6.137, 9.443, 5.73], [7.624, 2.817, 10.823], [1.277, 7.452, 9.781], [2.311, 0.913, 10.623], [1.47, 4.913, 12.317], [3.656, 5.682, 13.545], [5.452, 5.758, 6.852], [6.796, 1.421, 11.074], [3.242, 7.932, 6.061], [4.287, 6.706, 6.245], [6.727, 0.532, 9.713], [4.372, 2.923, 6.254], [5.309, 5.519, 8.459], [0.026, 5.039, 13.119], [5.402, 6.883, 15.325], [9.476, 9.75, 18.269], [6.384, 8.135, 16.483], [2.561, 3.323, 21.89], [4.312, 4.737, 22.376], [2.673, 8.608, 19.737], [9.568, 3.105, 19.661], [4.311, 9.984, 22.389], [6.066, 5.849, 22.095], [7.893, 5.858, 18.483], [9.56, 3.319, 21.894], [0.811, 4.734, 22.376], [6.001, 8.269, 19.843], [3.998, 4.636, 16.349], [2.561, 0.597, 22.093], [9.466, 8.488, 19.843], [4.31, 8.61, 23.861], [0.628, 0.449, 17.637], [7.808, 3.361, 23.848], [4.535, 0.324, 18.153], [6.059, 6.932, 18.185], [9.562, 2.068, 23.478], [2.561, 8.571, 21.906], [4.308, 3.365, 23.847], [0.812, 9.982, 22.389], [6.205, 1.655, 18.093], [7.839, 4.493, 20.198], [9.269, 1.716, 17.775], [0.8, 5.555, 18.252], [2.486, 10.178, 18.306], [7.813, 4.735, 22.379], [0.811, 6.169, 23.907], [7.846, 9.782, 20.316], [4.312, 0.926, 23.906], [6.059, 3.324, 21.892], [6.059, 8.572, 21.906], [6.243, 4.336, 18.126], [0.994, 1.909, 16.273], [0.812, 0.924, 23.908], [0.814, 3.363, 23.846], [9.865, 6.856, 18.795], [2.562, 7.316, 23.485], [4.331, 4.414, 20.194], [7.817, 6.168, 23.909], [9.561, 0.592, 22.098], [6.064, 0.597, 22.095], [8.202, 6.935, 16.687], [0.828, 1.884, 19.427], [0.118, 4.005, 14.37], [0.806, 9.31, 20.277], [9.563, 5.847, 22.091], [9.56, 8.568, 21.904], [4.312, 6.17, 23.905], [6.043, 3.119, 19.725], [7.81, 9.982, 22.391], [6.062, 2.072, 23.476], [7.756, 7.23, 20.006], [2.483, 3.024, 19.804], [4.167, 1.966, 19.523], [4.277, 7.3, 19.981], [2.562, 2.073, 23.475], [4.407, 9.802, 20.141], [2.56, 5.849, 22.091], [0.719, 4.439, 20.226], [7.861, 1.97, 20.026], [7.85, 0.513, 18.638], [7.812, 0.923, 23.911], [9.563, 7.315, 23.485], [0.812, 8.61, 23.861], [6.063, 7.318, 23.487], [6.4, 9.564, 18.266], [7.807, 8.609, 23.862], [9.452, 4.374, 18.069], [2.171, 7.0, 18.624], [7.184, 2.389, 15.293], [5.956, 8.97, 10.877], [5.41, 3.047, 16.317], [7.709, 7.672, 12.46], [0.784, 9.499, 16.188], [4.557, 9.244, 16.741], [9.391, 2.644, 15.668], [9.527, 8.001, 11.48], [4.17, 5.694, 18.315], [7.436, 9.45, 15.495], [2.982, 9.936, 15.458], [4.532, 0.313, 13.908], [10.136, 7.554, 15.627], [3.923, 1.434, 16.615], [6.848, 0.509, 14.264], [9.22, 1.081, 14.15], [2.283, 3.728, 15.493], [2.301, 4.129, 18.168], [0.798, 5.866, 16.319]]}, "structure_after_r2SCAN": {"cell_angstrom": [10.5, 10.5, 29.0], "elements": "O Si O O O O Si O O O Si O O O Si O O Si O Si O Si O O O Si O Si Si O Si Si O O O O Si O O O O O Si O O O O O Si Si Si Si O O O O O O O O Si O O Si Si Si O O Si O Si O O Hf O Hf Hf Hf Hf O Hf O Hf Hf O O Hf O Hf O Hf O Hf O O Hf O O O Hf O Hf O O O O O O O O O O Hf O O O O O O O O O O O Hf Hf Hf O Hf O O Hf O O O O Hf O Hf O Hf O O O O O O Y O O O Y Y Y O Y O Gd O Y O Gd O O", "tags": "01010000100110100100010101110100001000111101111011010101101111101001001111221122122112121211222211111221222112212122211112221221111212111222212111111111111111111111", "positions_angstrom": [[2.121, 7.28, 5.089], [6.853, 9.352, 9.564], [10.264, 1.556, 7.824], [3.04, 7.727, 14.718], [2.691, 8.242, 7.578], [8.355, 8.876, 6.644], [4.831, 10.38, 5.973], [0.05, 10.174, 5.863], [5.42, 1.789, 11.732], [6.27, 8.581, 8.212], [0.687, 0.964, 6.6], [2.11, 9.713, 10.674], [1.379, 1.987, 9.743], [10.127, 7.461, 5.46], [2.54, 8.146, 10.589], [0.096, 8.623, 7.876], [5.405, 4.219, 6.239], [4.733, 6.178, 9.876], [1.073, 3.748, 7.429], [0.381, 2.865, 8.583], [3.674, 9.359, 5.394], [9.138, 3.28, 10.926], [3.021, 3.514, 5.566], [7.736, 0.602, 12.03], [0.8, 4.905, 5.105], [4.265, 6.914, 14.099], [4.919, 7.764, 12.85], [4.225, 1.54, 12.86], [0.868, 6.426, 5.673], [3.646, 5.246, 10.715], [1.425, 3.586, 5.854], [3.498, 0.993, 8.195], [4.831, 1.484, 5.499], [4.603, 10.494, 7.565], [8.31, 8.756, 9.856], [6.742, 6.724, 6.482], [9.913, 8.779, 6.414], [4.023, 2.496, 7.797], [3.66, 0.868, 9.755], [10.182, 6.523, 13.422], [9.888, 2.013, 11.624], [9.315, 4.592, 11.87], [6.857, 8.356, 6.726], [3.871, 7.602, 9.804], [2.39, 7.3, 11.954], [9.836, 3.663, 9.495], [6.026, 6.444, 10.821], [1.055, 6.288, 7.292], [2.783, 5.692, 12.044], [6.152, 7.762, 11.816], [1.317, 7.613, 8.181], [9.394, 0.672, 12.409], [0.813, 2.128, 5.451], [10.124, 9.824, 12.008], [2.126, 0.716, 7.343], [2.748, 1.349, 12.103], [4.003, 2.687, 13.97], [6.137, 9.443, 5.73], [7.597, 2.836, 10.664], [1.27, 7.436, 9.772], [2.298, 0.892, 10.613], [1.41, 4.858, 12.198], [3.64, 5.533, 13.414], [5.452, 5.758, 6.852], [6.79, 1.437, 10.935], [3.242, 7.932, 6.061], [4.287, 6.706, 6.245], [6.763, 0.522, 9.588], [4.372, 2.923, 6.254], [5.309, 5.519, 8.459], [-0.035, 4.972, 13.007], [5.527, 6.663, 15.07], [9.606, 9.403, 17.969], [6.552, 7.836, 16.26], [2.677, 2.922, 21.568], [4.428, 4.336, 22.054], [2.774, 8.27, 19.444], [9.65, 2.729, 19.36], [4.427, 9.583, 22.067], [6.182, 5.448, 21.774], [7.968, 5.487, 18.184], [9.676, 2.918, 21.572], [0.927, 4.334, 22.054], [6.116, 7.9, 19.554], [4.123, 4.442, 16.11], [2.677, 0.196, 21.771], [9.583, 8.136, 19.526], [4.426, 8.21, 23.539], [0.728, 0.188, 17.358], [7.923, 2.961, 23.527], [4.634, -0.006, 17.859], [6.151, 6.596, 17.899], [9.678, 1.668, 23.156], [2.677, 8.17, 21.584], [4.424, 2.964, 23.525], [0.928, 9.582, 22.067], [6.298, 1.283, 17.814], [7.974, 4.109, 19.894], [9.372, 1.376, 17.555], [0.898, 5.206, 18.033], [2.624, 9.794, 17.987], [7.929, 4.334, 22.057], [0.927, 5.768, 23.585], [7.972, 9.411, 20.0], [4.428, 0.525, 23.584], [6.174, 2.924, 21.57], [6.175, 8.171, 21.584], [6.359, 3.982, 17.856], [1.035, 1.704, 16.06], [0.928, 0.524, 23.586], [0.93, 2.962, 23.525], [9.976, 6.55, 18.416], [2.678, 6.915, 23.163], [4.438, 4.036, 19.905], [7.933, 5.768, 23.588], [9.677, 0.191, 21.776], [6.18, 0.196, 21.774], [8.266, 6.564, 16.44], [0.96, 1.537, 19.142], [0.016, 3.872, 14.187], [0.913, 8.967, 19.974], [9.679, 5.446, 21.77], [9.676, 8.168, 21.583], [4.427, 5.769, 23.583], [6.147, 2.733, 19.413], [7.926, 9.582, 22.069], [6.178, 1.672, 23.155], [7.882, 6.866, 19.683], [2.605, 2.669, 19.496], [4.277, 1.616, 19.245], [4.38, 6.973, 19.687], [2.678, 1.672, 23.153], [4.522, 9.446, 19.834], [2.676, 5.448, 21.769], [0.823, 4.071, 19.92], [7.956, 1.589, 19.718], [7.945, 0.136, 18.326], [7.928, 0.523, 23.589], [9.679, 6.914, 23.163], [0.928, 8.209, 23.539], [6.179, 6.917, 23.165], [6.493, 9.184, 18.012], [7.923, 8.208, 23.541], [9.556, 4.017, 17.77], [2.247, 6.642, 18.412], [7.247, 2.038, 15.122], [5.885, 9.046, 10.847], [5.406, 2.744, 15.968], [7.579, 7.886, 12.533], [0.906, 9.34, 15.901], [4.867, 9.173, 16.244], [9.424, 2.43, 15.503], [9.422, 7.928, 11.455], [4.271, 5.361, 18.071], [7.767, 9.162, 15.47], [3.088, 9.791, 15.157], [4.69, 0.198, 13.671], [10.26, 7.364, 15.575], [3.914, 1.18, 16.429], [7.004, 0.115, 14.167], [9.307, 0.845, 13.997], [2.288, 3.609, 15.341], [2.412, 3.794, 17.873], [0.968, 5.526, 16.107]]}, "run_times": ["melt and quench of 2 cells with the learned potential PET-MAD, 64 runs (164 atoms): 2,762 to 4,802 s each on 4 vCPUs (AMD EPYC, Intel Xeon).", "r²SCAN relaxation in VASP, 128 runs (164 atoms): 996 to 7,577 s each on 16 vCPUs (AMD EPYC, Intel Xeon).", "HSE06 single point in VASP, 4 runs (164 atoms): 1,537 to 2,194 s each on 16 vCPUs (AMD EPYC, Intel Xeon)."]}